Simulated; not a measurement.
{"material": "GaGeTe on HfSeS", "family": "stacked monolayers of unlike semiconductors", "design": {"first": "HfSeS", "second": "GaGeTe"}, "what": "The band offsets of one monolayer on another. The barrier for an electron is the second sheet's conduction edge less the first's, and for a hole the first's valence edge less the second's. Where a sheet's two faces are of different elements, the one named last faces the other sheet. A polar sheet's free structure may be given either way up. No sheet's stability was tested. Structures are Cartesian, in Å.", "method": "Each free sheet is relaxed in r²SCAN+rVV10 within its structure type, after a rough relaxation in PBEsol. Its band edges against the vacuum are HSE06's, with r²SCAN's shift by spin–orbit coupling. A slightly strained common cell, relaxed in r²SCAN+rVV10, adds the dipole that joining makes. It stands for a twisted or incommensurate stack, on which the spacing and binding depend. The sheets' mixing of states and screening of each other are left out, as are excitons, and an alloy is one ordered cell. All is in VASP, without spin polarisation.", "check_against_measurements": {"summary": "No barrier for electrons was scored against a measurement in this family. Five between dichalcogenides of Mo, W or Pt were missed by 0.07 eV on average (Baranowski 2017, Li 2021, Catanzaro 2023, Zhao 2024, Zhang 2025). The one that was found for another sheet, from MoS₂ into BN, is converted from two measurements for holes that disagree (Xing 2020, Huberich 2026), and the calculation is 1.3 eV under their mean. The barrier for holes failed its check, mostly through doubtful measurements that it missed by up to 2.8 eV, as from WSe₂ into SnS₂ (Zribi 2019). It was 0.4 to 0.5 eV too small into BN from three dichalcogenides (Ulstrup 2019, Sushko 2020, Magorrian 2022), and 0.4 too large from MoSe₂ into PbI₂ (Xiao 2020). From WS₂ into GaS it is 0.97 eV, against 0.58 for stoichiometric GaS and 0.92 for a sulphur-poor film (Lu 2021). The least change below is a guess from those misses. No binding energy was checked.", "properties": {"barrier for electrons": {"bar": "unchecked", "least_change_taken_as_resolved": "0.6 eV"}}, "failed": {"barrier for holes": "an error in a change of 1.12 eV, against a bar of 0.35 and 1.07 for predicting no change, mostly through three doubtful measurements among nine"}}, "first": {"name": "HfSeS", "formula": "HfSeS", "structure_type": "octahedra, like CdI₂", "edges_against_the_facing_vacuum_eV": {"r2SCAN": {"valence": -6.076, "conduction": -4.917}, "HSE06": {"valence": -6.325, "conduction": -4.769}, "HSE06_with_spin_orbit_shift": {"valence": -6.178, "conduction": -4.767}}, "edges_in_this_cell's_zone": ["Γ", "M"], "gap_eV": 1.411, "least_direct_gap_eV": 2.289, "vacuum_rise_from_far_to_facing_side_eV": -0.069, "before_relaxing": {"symbols": ["S", "Hf", "Se"], "cell": [[3.6465, 0.0, 0.0], [-1.82325, 3.157962, 0.0], [0.0, 0.0, 17.129279]], "positions": [[-0.0, 2.105308, 7.0], [0.0, 0.0, 8.438812], [1.82325, 1.052654, 10.129279]]}, "relaxed": {"symbols": ["S", "Hf", "Se"], "cell": [[3.689182, 0.0, 0.0], [-1.844591, 3.194925, 0.0], [0.0, 0.0, 16.992775]], "positions": [[-0.0, 2.12995, 7.0], [-0.0, 0.0, 8.385896], [1.844591, 1.064975, 9.992775]]}}, "second": {"name": "GaGeTe", "formula": "GaGeTe", "structure_type": "a honeycomb of Ge between two of GaTe", "edges_against_the_facing_vacuum_eV": {"r2SCAN": {"valence": -5.167, "conduction": -3.912}, "HSE06": {"valence": -5.391, "conduction": -3.722}, "HSE06_with_spin_orbit_shift": {"valence": -5.299, "conduction": -3.714}}, "edges_in_this_cell's_zone": ["0.07 Å⁻¹ from Γ", "Γ"], "gap_eV": 1.585, "least_direct_gap_eV": 1.588, "vacuum_rise_from_far_to_facing_side_eV": 0.0, "before_relaxing": {"symbols": ["Ga", "Ge", "Te", "Ge", "Ga", "Te"], "cell": [[4.131088, 0.0, 0.0], [-2.065544, 3.577627, 0.0], [0.0, 0.0, 22.272338]], "positions": [[0.0, 0.0, 14.005395], [0.0, 0.0, 11.530852], [0.0, 2.385085, 15.272338], [2.065544, 1.192542, 10.741486], [2.065544, 1.192542, 8.266943], [0.0, 2.385085, 7.0]]}, "relaxed": {"symbols": ["Ga", "Ge", "Te", "Ge", "Ga", "Te"], "cell": [[4.049257, 0.0, 0.0], [-2.024629, 3.50676, 0.0], [0.0, 0.0, 22.171237]], "positions": [[0.0, 0.0, 13.910005], [0.0, 0.0, 11.484491], [0.0, 2.33784, 15.171237], [2.024629, 1.16892, 10.686745], [2.024629, 1.16892, 8.261232], [0.0, 2.33784, 7.0]]}}, "alignment": "type II, with electrons in HfSeS and holes in GaGeTe, 0.67 eV apart", "barriers_from_first_into_second_eV": {"electron": 0.913, "hole": -0.74}, "stack": {"principal_strains": [[-0.0159, -0.0159], [0.0167, 0.0167]], "spacing_A": 3.529, "rigid_binding_meV_per_A2": 13.35, "rise_of_second_sheet_by_the_dipole_eV": -0.14, "before_relaxing": {"symbols": ["S", "Hf", "Se", "S", "Hf", "Se", "S", "Hf", "Se", "S", "Hf", "Se", "S", "Hf", "Se", "S", "Hf", "Se", "S", "Hf", "Se", "S", "Hf", "Se", "S", "Hf", "Se", "Ga", "Ge", "Te", "Ge", "Ga", "Te", "Ga", "Ge", "Te", "Ge", "Ga", "Te", "Ga", "Ge", "Te", "Ge", "Ga", "Te", "Ga", "Ge", "Te", "Ge", "Ga", "Te", "Ga", "Ge", "Te", "Ge", "Ga", "Te", "Ga", "Ge", "Te", "Ge", "Ga", "Te", "Ga", "Ge", "Te", "Ge", "Ga", "Te"], "cell": [[10.891876, 0.0, 0.0], [-5.445938, 9.432642, 0.0], [0.0, 0.0, 28.656012]], "positions": [[-0.0, 2.096143, 9.992775], [0.0, 0.0, 8.606879], [1.815313, 1.048071, 7.0], [-1.815313, 5.240357, 9.992775], [-1.815313, 3.144214, 8.606879], [-0.0, 4.192285, 7.0], [-3.630626, 8.384571, 9.992775], [-3.630626, 6.288428, 8.606879], [-1.815313, 7.336499, 7.0], [3.630625, 2.096143, 9.992775], [3.630625, 0.0, 8.606879], [5.445938, 1.048071, 7.0], [1.815313, 5.240357, 9.992775], [1.815313, 3.144214, 8.606879], [3.630625, 4.192285, 7.0], [-0.0, 8.384571, 9.992775], [-0.0, 6.288428, 8.606879], [1.815313, 7.336499, 7.0], [7.261251, 2.096143, 9.992775], [7.261251, 0.0, 8.606879], [9.076564, 1.048071, 7.0], [5.445938, 5.240357, 9.992775], [5.445938, 3.144214, 8.606879], [7.261251, 4.192285, 7.0], [3.630625, 8.384571, 9.992775], [3.630625, 6.288428, 8.606879], [5.445938, 7.336499, 7.0], [6.533929, 5.560081, 14.746007], [6.533929, 5.560081, 17.171521], [5.755938, 3.314214, 13.484775], [4.199955, 5.110908, 17.969267], [4.199955, 5.110908, 20.39478], [5.755938, 3.314214, 21.656012], [7.311921, 1.51752, 14.746007], [7.311921, 1.51752, 17.171521], [1.087991, 8.704295, 13.484775], [4.977946, 1.068347, 17.969267], [4.977946, 1.068347, 20.39478], [1.087991, 8.704295, 21.656012], [2.643973, 6.907602, 14.746007], [2.643973, 6.907602, 17.171521], [1.865982, 4.661734, 13.484775], [0.309999, 6.458428, 17.969267], [0.309999, 6.458428, 20.39478], [1.865982, 4.661734, 21.656012], [3.421965, 2.865041, 14.746007], [3.421965, 2.865041, 17.171521], [2.643973, 0.619174, 13.484775], [1.087991, 2.415867, 17.969267], [1.087991, 2.415867, 20.39478], [2.643973, 0.619174, 21.656012], [-1.245982, 8.255122, 14.746007], [-1.245982, 8.255122, 17.171521], [-2.023974, 6.009255, 13.484775], [-3.579957, 7.805949, 17.969267], [-3.579957, 7.805949, 20.39478], [-2.023974, 6.009255, 21.656012], [-0.467991, 4.212561, 14.746007], [-0.467991, 4.212561, 17.171521], [9.645894, 1.966694, 13.484775], [8.089911, 3.763388, 17.969267], [8.089911, 3.763388, 20.39478], [9.645894, 1.966694, 21.656012], [0.31, 0.17, 14.746007], [0.31, 0.17, 17.171521], [4.977947, 7.356775, 13.484775], [3.421964, 9.153469, 17.969267], [3.421964, 9.153469, 20.39478], [4.977947, 7.356775, 21.656012]]}, "relaxed": {"symbols": ["S", "Hf", "Se", "S", "Hf", "Se", "S", "Hf", "Se", "S", "Hf", "Se", "S", "Hf", "Se", "S", "Hf", "Se", "S", "Hf", "Se", "S", "Hf", "Se", "S", "Hf", "Se", "Ga", "Ge", "Te", "Ge", "Ga", "Te", "Ga", "Ge", "Te", "Ge", "Ga", "Te", "Ga", "Ge", "Te", "Ge", "Ga", "Te", "Ga", "Ge", "Te", "Ge", "Ga", "Te", "Ga", "Ge", "Te", "Ge", "Ga", "Te", "Ga", "Ge", "Te", "Ge", "Ga", "Te", "Ga", "Ge", "Te", "Ge", "Ga", "Te"], "cell": [[10.891876, 0.0, 0.0], [-5.445938, 9.432642, 0.0], [0.0, 0.0, 28.694986]], "positions": [[0.008477, 2.097022, 10.048266], [0.000782, -0.000776, 8.639782], [1.815373, 1.045505, 7.004965], [-1.81293, 5.232614, 10.035811], [9.077709, 3.140921, 8.630955], [0.000529, 4.188398, 7.0], [-3.632355, 8.380614, 10.058125], [7.25975, 6.287794, 8.635006], [-1.821042, 7.338389, 7.002481], [3.630169, 2.098889, 10.054817], [3.628249, -0.000212, 8.636048], [5.44474, 1.049627, 7.009416], [1.813945, 5.249929, 10.030007], [1.817597, 3.144151, 8.629132], [3.6355, 4.192982, 7.005728], [-0.009322, 8.380042, 10.044206], [-0.001812, 6.28891, 8.622854], [1.817318, 7.341597, 7.001804], [7.264262, 2.093751, 10.056162], [7.260725, 0.000214, 8.635545], [9.077547, 1.04483, 7.005751], [5.445364, 5.243513, 10.056096], [5.446422, 3.144538, 8.638616], [7.258915, 4.190078, 7.007009], [3.628505, 8.387412, 10.055815], [3.632065, 6.291467, 8.632666], [5.446822, 7.338459, 7.004497], [6.529616, 5.559488, 14.808814], [6.533845, 5.559538, 17.241435], [5.753258, 3.312991, 13.569658], [4.201414, 5.109609, 18.024172], [4.193262, 5.108134, 20.457404], [5.75617, 3.313418, 21.689991], [7.311047, 1.52433, 14.812578], [7.310962, 1.517849, 17.242001], [1.095971, 8.706792, 13.584636], [4.977059, 1.069988, 18.024109], [4.973769, 1.06728, 20.456409], [1.088746, 8.704456, 21.689764], [2.65576, 6.907892, 14.809612], [2.645413, 6.906684, 17.240593], [1.866943, 4.652357, 13.594516], [0.309218, 6.456468, 18.020328], [0.311301, 6.457647, 20.456117], [1.863486, 4.659581, 21.692793], [3.422439, 2.858053, 14.811251], [3.421938, 2.864441, 17.241232], [2.64157, 0.62284, 13.564331], [1.088218, 2.415785, 18.021546], [1.08845, 2.413964, 20.454793], [2.642765, 0.62056, 21.694986], [-1.252062, 8.266425, 14.810483], [-1.245691, 8.257293, 17.241015], [-2.024289, 6.018994, 13.590842], [-3.580269, 7.805689, 18.022291], [-3.580023, 7.813622, 20.455997], [-2.024253, 6.01078, 21.689368], [-0.470092, 4.204947, 14.81026], [-0.469499, 4.210219, 17.240816], [9.635004, 1.964274, 13.573748], [8.089074, 3.763456, 18.025059], [8.095917, 3.758276, 20.457797], [9.648943, 1.96549, 21.694005], [0.312622, 0.1723, 14.80502], [0.310952, 0.170702, 17.238659], [4.985242, 7.355661, 13.565216], [3.423521, 9.154028, 18.021404], [3.425004, 9.155291, 20.455682], [4.97773, 7.356304, 21.690157]]}}, "run_times": ["r²SCAN+rVV10 relaxation of a free sheet in VASP, on 9×9 k-points (3 atoms): 1,118 s on 16 vCPUs (AMD EPYC).", "r²SCAN and HSE06 bands of a free sheet in VASP, on 12×12 k-points, 2 runs (3 to 6 atoms): 145 to 1,013 s each on 16 vCPUs (AMD EPYC, Intel Xeon).", "r²SCAN bands of a free sheet with spin–orbit coupling in VASP, on 24×24 k-points, 2 runs (3 to 6 atoms): 318 to 362 s each on 16 vCPUs (AMD EPYC, Intel Xeon).", "r²SCAN+rVV10 relaxation of a free sheet in VASP, on 8×8 k-points (6 atoms): 556 s on 16 vCPUs (AMD EPYC).", "r²SCAN+rVV10 search for the stack's spacing in VASP, on 2×2 k-points (69 atoms): 1,271 s on 60 vCPUs (Intel Xeon).", "r²SCAN+rVV10 relaxation of the stack in VASP, on 2×2 k-points (69 atoms): 1,306 s on 60 vCPUs (Intel Xeon).", "r²SCAN+rVV10 energy and dipole of the stack in VASP, on 2×2 k-points (69 atoms): 698 s on 60 vCPUs (AMD EPYC).", "r²SCAN+rVV10 energy and dipole of the stack's lower sheet in VASP, on 2×2 k-points (27 atoms): 290 s on 60 vCPUs (Intel Xeon).", "r²SCAN+rVV10 energy and dipole of the stack's upper sheet in VASP, on 2×2 k-points (42 atoms): 617 s on 60 vCPUs (Intel Xeon)."]}